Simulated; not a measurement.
{"formula": "MnNi2Pd6", "space_group": "C2/m", "property": "magnetic moments under pressure", "method": {"name": "r²SCAN, from cells of slightly less and more volume with the shape and atoms relaxed, at 0 K", "program": "dft", "known_error": "In our tests of r²SCAN on three strongly magnetic metals, the net moment's fall with pressure was within 12% of the measured one in two of them, but three times too small in YFe₂, and in 29 crystals whose d ln m/d ln V was 1 or more, another meta-GGA found no magnetic order in half, and typically differed by a factor of two in the rest."}, "notes": ["The remaining notes are on the crystal's structure and ground state.", "r²SCAN can give a metal moments that are too large, or that the real one lacks, and can choose the wrong order."], "values": {"log_moment_slope_with_log_volume": 0.28, "hydrostatic_bulk_modulus_GPa": 167}, "structure": {"cell": {"a": 8.435, "b": 3.893, "c": 8.044, "beta": 105.98}, "sites": [["Mn", "2a", 0, 0, 0], ["Ni", "4i", 0.3292, 0, 0.7703], ["Pd", "4i", 0.0028, 0, 0.3234], ["Pd", "4i", 0.3334, 0, 0.4442], ["Pd", "4i", 0.3355, 0, 0.1041]], "relaxed_in": "r²SCAN", "starting_structure": "a calculated one from the Alexandria database"}, "ground_state": {"method": "r²SCAN", "program": "dft", "energy_above_hull_meV_per_atom": 41, "magnetic_order": "ferromagnetic"}, "notes_on_the_results": {"notes": ["With 2% less and more volume (steps of 0.02 in ln V), and the shape and atoms relaxed, in the same magnetic order, the pressure changes by +3.51 and −3.15 GPa, which is a bulk modulus of 167 GPa. Each 1% of volume changes a by 0.30%, b by 0.36% and c by 0.32%, and the angles too.", "The integral of the spin density's size, which is 0.94 μB per atom, changes by −0.55% when squeezed and by +0.56% when stretched, so d ln m/d ln V is 0.28. The net moment changes by −0.044 and +0.046 μB per formula unit."]}, "run_times": {"this_property": ["r²SCAN relaxation in a fixed cell, 7 runs (9 atoms, 768 k-points, spin-polarised): from 29 s to 1.8 min (both of those: 3 steps) on 16 vCPUs, summing to 8.3 min."]}}